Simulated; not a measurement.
{"formula": "Zr4NbC5", "space_group": "I4/mmm", "property": "surface energy and work function", "of": {"face": "(1 0 1)", "terminations": ["half a plane of Zr, with C at 0.33 Å, Zr at 0.66 Å, C at 0.98 Å, Zr at 1.30 Å, C at 1.63 Å and Zr at 1.96 Å beneath it as cut", "half a plane of Zr, with C at 0.34 Å and Nb at 0.65 Å beneath it as cut"]}, "method": {"name": "r²SCAN on a slab", "program": "dft", "known_error": "In our r²SCAN tests, work functions were 0.2 eV too low on average and up to 0.7 (37 faces of 16 crystals), and five elements' mean surface energies within 21% of measurement; compounds' are untested."}, "notes": ["The surface stress is rough: in our test on one face of a metal, it went from 0.8 to 1.9 N/m with the mesh and the thickness.", "The cut leaves half of one plane on each side, and a face that ends in a whole plane can have very different values.", "The cut breaks 28.4 Zr–Zr (3.30 to 3.31 Å), 23.2 Zr–C (2.33 to 2.40 Å), 10.3 Zr–Nb (3.27 Å), 5.2 Nb–C (2.33 Å) and 2.6 Nb–Nb (3.30 Å) bonds per nm², for the two new faces together.", "The slab's two sides differ, so its energy and stress are their means, and any pair of numbers is in the order of the terminations.", "The slab is bare and stoichiometric. A learned potential (PET-OMat) chose its cut and starting positions, from which r²SCAN relaxed it, with its middle held. A reconstruction may have been missed, and no other thickness was tried."], "values": {"mean_surface_energy_J_per_m2": 3.4, "work_function_eV": [3.14, 3.51], "mean_tensile_surface_stress_averaged_over_directions_N_per_m": 0.2, "outer_atoms_move_out_from_slab_middle_A": [{"Zr": -0.11}, {"Zr": -0.1}]}, "structure": {"cell": {"a": 3.3, "c": 23.276}, "sites": [["Zr", "4e", 0, 0, 0.1995], ["Zr", "4e", 0, 0, 0.4015], ["Nb", "2a", 0, 0, 0], ["C", "2b", 0, 0, 0.5], ["C", "4e", 0, 0, 0.0963], ["C", "4e", 0, 0, 0.3007]], "relaxed_in": "r²SCAN", "starting_structure": "a calculated one, made by putting other elements into a structure from the Materials Project or the Crystallography Open Database and relaxing it with the learned potential PET-OMat", "slab": {"atoms": 80, "thickness_A": 13.1, "surface_cell": {"a": 6.6, "b": 11.87, "gamma": 98.0}}}, "ground_state": {"method": "r²SCAN", "program": "dft", "energy_above_hull_meV_per_atom": 17, "magnetic_order": "none"}, "notes_on_the_results": {"notes": ["Another cut of this face gives 3.54 J/m², as the mean of its two sides.", "Another cut of this face gives 3.39 J/m², as the mean of its two sides.", "Another cut of this face gives 3.44 J/m²."]}, "run_times": {"this_property": ["The learned potential PET-OMat, first guess at the structure, which DFT may not use (10 atoms): 13 s on 4 vCPUs (AMD EPYC).", "The learned potential PET-OMat, screening and relaxations of candidate slabs, 3 runs (at most 112 atoms): from 32 s (1 face) to 1.8 min (14 faces) on 16 vCPUs (AMD EPYC), summing to 3.3 min.", "r²SCAN relaxation in a fixed cell (50 atoms, 32 k-points, cell with vacuum, 5 steps): 36 s on 16 vCPUs (AMD EPYC).", "r²SCAN relaxation in a fixed cell (10 atoms, 121 k-points, cell with vacuum, 5 steps): 6 s on 4 vCPUs (AMD EPYC 9R45).", "r²SCAN single point, 2 runs: 30 s (10 atoms, 1,680 k-points) and 34 s (50 atoms, 60 k-points, cell with vacuum) on 16 vCPUs (AMD EPYC).", "r²SCAN single point, 2 runs (10 atoms): 16 s (289 k-points, cell with vacuum) and 60 s (1,734 k-points) on 4 vCPUs (Intel Xeon).", "r²SCAN relaxation in a fixed cell, 4 runs (cell with vacuum): from 2.5 min (40 atoms, 44 k-points, 5 steps) to 6.4 min (80 atoms, 24 k-points, 6 steps) on 16 vCPUs, summing to 15 min.", "r²SCAN single point, 6 runs: from 33 s (10 atoms, 1,700 k-points) to 8.5 min (80 atoms, 45 k-points, cell with vacuum) on 16 vCPUs, summing to 20 min.", "Together these used 11 vCPU-hours.", "These runs were for 6 cuts of its faces together."]}}